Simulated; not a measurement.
{"material": "amorphous Ta₂₇Te₇₃ oxide", "nominal_atomic_percent": {"O": 68.1, "Ta": 8.61, "Te": 23.29}, "how_its_cells_were_made": "The learned potential PET-MAD-S 1.6 cooled 6 melts of about 98 atoms (starting temperature 3600 to 4200 K) at 79 to 91 K/ps, with its pressure corrected to DFT's, to 45% of their starting temperature, and then to 300 K in a few ps. VASP, in r²SCAN+rVV10 without spin, then relaxed each glass's atoms and volume at 0 K. Springs kept the hot anions from pairing. So fast a quench leaves more disorder than a real glass has, and the composition may really crystallise or unmix.", "cell": "Number 1 of 6. One cell's values scatter about the glass's.", "atoms_in_the_cell": {"O": 66, "Ta": 8, "Te": 23}, "structure": {"method": "A learned potential's quench, last relaxed in r²SCAN+rVV10 by our DFT code.", "cubic_cell_side_angstrom": 11.434, "positions_angstrom": {"O": [[0.32, 10.52, 1.79], [2.1, 4.15, 10.02], [3.09, 0.37, 7.2], [4.11, 7.44, 5.44], [4.13, 10.72, 9.68], [9.67, 2.85, 5.87], [6.92, 4.36, 3.5], [11.34, 3.34, 3.31], [4.5, 4.78, 5.03], [7.91, 9.62, 7.78], [9.4, 2.66, 8.79], [6.69, 5.79, 10.15], [4.13, 6.41, 8.94], [9.7, 9.31, 0.77], [6.94, 0.62, 8.63], [7.5, 1.11, 5.36], [6.1, 1.84, 2.31], [0.51, 1.21, 9.55], [4.76, 2.03, 8.25], [10.13, 0.59, 11.39], [2.45, 9.7, 2.97], [3.84, 2.31, 5.67], [0.47, 7.77, 0.93], [10.02, 10.53, 9.27], [7.14, 2.88, 7.26], [1.68, 5.46, 5.25], [9.04, 5.68, 4.93], [1.95, 6.87, 10.37], [8.06, 2.12, 0.35], [2.61, 3.46, 3.55], [9.05, 10.07, 4.65], [5.4, 8.2, 10.82], [3.35, 3.5, 0.94], [10.52, 9.36, 6.99], [5.32, 10.34, 7.24], [4.62, 5.86, 2.32], [6.64, 6.83, 4.17], [10.86, 0.48, 6.05], [1.58, 9.95, 6.2], [7.51, 10.72, 11.0], [5.22, 10.76, 0.95], [4.78, 8.6, 2.84], [6.19, 4.08, 0.84], [0.32, 5.62, 8.86], [6.14, 10.63, 3.92], [10.99, 8.11, 9.63], [1.43, 10.24, 9.02], [11.24, 7.3, 5.35], [9.55, 1.17, 3.66], [2.6, 0.02, 0.49], [2.18, 6.83, 3.22], [0.91, 0.77, 3.91], [9.34, 7.38, 2.69], [2.77, 4.38, 7.39], [1.26, 1.91, 1.51], [3.68, 0.35, 3.14], [5.65, 1.48, 10.82], [4.77, 3.8, 9.96], [2.0, 7.08, 7.29], [8.34, 8.3, 10.11], [8.95, 4.66, 1.96], [7.29, 6.47, 1.32], [1.02, 2.84, 5.78], [9.31, 7.04, 7.49], [7.94, 11.27, 2.01], [10.68, 3.34, 11.12]], "Ta": [[9.49, 8.78, 8.48], [8.19, 5.99, 3.2], [2.61, 3.75, 5.55], [1.83, 0.09, 2.39], [6.61, 0.73, 0.89], [2.29, 5.75, 8.6], [7.96, 11.35, 3.95], [10.98, 2.01, 4.64]], "Te": [[2.75, 9.99, 7.74], [10.88, 8.73, 2.18], [0.04, 10.94, 10.37], [5.54, 6.21, 5.6], [7.81, 9.02, 0.34], [7.8, 4.97, 0.3], [5.4, 3.76, 2.61], [8.56, 1.69, 6.93], [10.32, 5.96, 6.29], [4.24, 10.13, 3.95], [0.1, 6.64, 10.63], [3.76, 10.05, 11.38], [11.17, 10.17, 5.45], [1.47, 3.69, 2.11], [11.16, 2.96, 9.26], [1.98, 7.3, 5.27], [4.83, 1.01, 6.61], [6.37, 10.21, 8.79], [3.29, 2.81, 10.61], [9.83, 2.08, 1.01], [4.97, 6.37, 10.65], [6.33, 2.51, 9.28], [3.53, 7.32, 2.04]]}}, "density": {"method": "The volume that VASP's r²SCAN+rVV10 gave after the learned potential's quench.", "known_error": "It was 4% from the measured density (root mean square) in 45 oxide glasses and dense films.", "g_per_cm3": 6.04}, "thermal_conductivity": {"method": "Calculated by the harmonic theory of Allen and Feldman, in r²SCAN+rVV10 without spin, by our plane-wave PAW DFT code. That relaxed the cell's atoms again at its volume, to 0.003 eV/Å, and found its force constants by perturbation theory, at 500 eV and Γ. They were interpolated to 4×4×4 wavevectors, with the long-ranged forces of the Born charges. A mode's diffusivity sums its couplings to the others by the heat flux, and we gave that sum's delta function a Gaussian's standard deviation of 0.99 meV, which is four spacings of the lower half of the modes. The modes have Bose–Einstein statistics, and the structure is frozen at every temperature. Anharmonicity, the long free paths of sound waves, any electrons' heat and a film's interfaces are left out.", "known_error": "It usually reads low, and it failed its check on films. For about 55 bulk oxide glasses at room temperature, it gave a median 0.8 of the measured value, and 0.65 to 1.1 for eight in ten. About a quarter of those were measured as diffusivities, which we multiplied by our own heat capacities. For 19 oxide and nitride films the median was 0.8 too, but that range was 0.5 to 1.6, and it predicted the changes between one laboratory's films no better than assuming none. In–Zn and In–Ga–Zn oxides read 0.45 to 0.75, and no oxide of Hf or Zr could be checked. Other temperatures are nearly unchecked, and the cold values can be much lower still, as Si₃N₄'s was at 100 K.", "at_300_k_w_per_m_k": 0.564, "along_x_y_and_z_at_300_k_w_per_m_k": [0.643, 0.451, 0.598], "by_temperature_w_per_m_k": {"100 K": 0.319, "150 K": 0.414, "200 K": 0.481, "250 K": 0.529, "300 K": 0.564, "400 K": 0.609, "500 K": 0.635, "600 K": 0.651}}, "dielectric_response": {"method": "Perturbation theory in r²SCAN+rVV10 by our DFT code, on a shifted 2×2×2 mesh, with the ions' part from the harmonic modes at Γ. One soft mode can dominate that part in a cell.", "known_error": "These weren't themselves checked against measurements. In 356 oxide cells both constants were a median 2% above those of a method in VASP, whose static constant erred by about 25% against measured oxides. That one was 1.6 to 1.8 times too high for five of nine films with much La or Zr, and only 0.4 to 0.6 of the four highest measured constants, those of Nb₂O₅, SrTa₂O₆, LaLuO₃ and a bismuth borate.", "electronic_dielectric_constant": 4.54, "static_dielectric_constant": 26.6, "mean_born_charges_e": {"O": -2.35, "Ta": 6.8, "Te": 4.38}}, "run_times": ["r²SCAN+rVV10 relaxation, perturbation theory with a field and Allen–Feldman sums in our DFT code (97 atoms): 1,335 s on 16 vCPUs (Intel Xeon)."]}